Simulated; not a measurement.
{"formula": "Sb2Te3", "space_group": "R-3m", "property": "a dopant's or impurity's charge states, levels and formation energy", "of": {"defect": "interstitial P"}, "series": ["Guests between the atoms in Sb2Te3 (R-3m)", "P between the atoms in different crystals"], "results": {"r²SCAN+rVV10": {"method": {"name": "r²SCAN+rVV10 supercell at one k-point, searched from several starting structures in PBEsol, corrected for its size, and set against HSE06's band edges, with the energies of the states that are stable or nearly so from a larger supercell of 95 atoms at four k-points", "program": "VASP 6.6.1 for the supercells and the alignment of the band edges, and our DFT code for the host's permittivities, gap in HSE06 and competing phases, with our own scripts for the search, the relaxations and the size correction", "known_error": "As it's run here, against 10 measured levels of interstitials (all in Si or Ge), this method was 0.08 eV off on average, or 7% of the gap (18% at worst), where guessing mid-gap is 27% off. Any that it didn't find in the gap (2) count as at its edge. That passed our mark. For impurities of all sorts it missed our pass mark in Ge, since it lacked over a fifth of the levels and it often mistook the change from one guest to another: 29 levels were 24% of the gap off on average, and mostly too high. The tests of the method as it's run here weren't blind: the calculation, and our rules for which values count, were refined after results on those cases had been seen, though nothing was fitted to them. Formation energies were checked only for 8 interstitial 3d metals in Si, and were 0.43 eV (16%) from measured ones on average, and mostly too low.", "formation_energies": "They are VASP's, all lowered by 0.03 eV, which is our DFT code's difference from it on single points at a charge of −1, each with its own elements. That is because VASP's PAW files here are lighter."}, "values": {"host_band_gap_in_HSE06_eV": 0.43, "stable_charges": [0, -1], "transition_levels": [{"charges": "0/-1", "rests_on": "a hydrogen-like model with r²SCAN's band mass", "above_valence_band_eV": 0.0, "below_conduction_band_eV": 0.43, "kind": "shallow acceptor"}], "formation_energy_with_fermi_level_at_valence_band_top_eV": {"+1": 1.99, "0": 1.96, "-1": 1.96, "-3": 3.22}, "formation_energy_with_fermi_level_in_mid_gap_eV": 1.75, "growth_for_these_energies": {"favours_the_defect": "most", "chemical_potentials_from_elements_at_0_K_eV": {"P": 0.0}, "in_equilibrium_with": ["elemental P"]}}, "bader_charges": {"method": "Bader's partition of r²SCAN+rVV10's density in our DFT code, on VASP's structures and spins, in units of e. They are usually much smaller than formal charges.", "by_the_cell's_charge": {"−1": {"guest": -0.5, "nearest_neighbours": [{"element": "Sb", "count": 2, "mean_charge": 0.6, "in_the_perfect_crystal": 0.59}, {"element": "Te", "count": 1, "mean_charge": -0.14, "in_the_perfect_crystal": -0.35}]}}}, "second_code": {"method": "Our DFT code repeated the stable states in r²SCAN+rVV10 as single points on VASP's structures and spins, with its own PAW files and its own energies of the elements. It then searched each for a lower electronic state, with the spin free and the atoms held. The structures, the band edges, any change in a larger supercell and any hydrogen-like estimate are taken from the first calculation, so those aren't checked.", "formation_energy_from_the_elements_in_mid_gap": {"VASP_eV": 1.78, "dft_eV": 1.75, "difference_as_percent": -1.9}, "search_by_charge": {"−1": "It found no state more than 0.05 eV lower."}}}, "HSE06": {"method": {"name": "HSE06 supercell at one k-point, with the atoms relaxed from where r²SCAN+rVV10 left them after a search in PBEsol, and corrected for its size, with r²SCAN+rVV10's changes of energy in a larger supercell of 95 atoms at four k-points", "program": "Our DFT code, after the semilocal runs in VASP 6.6.1, with our own scripts for the search, the relaxations and the size correction", "known_error": "As it's run here, against 9 measured levels of interstitials (all in Si or Ge), this method was 0.13 eV off on average, or 12% of the gap (28% at worst), where guessing mid-gap is 26% off. Any that it didn't find in the gap (2) count as at its edge. That missed our pass mark, since it lacked over a fifth of the levels. It gave no value for 1 more. For impurities of all sorts it missed our pass mark in Ge, since it lacked over a fifth of the levels and it often mistook the change from one guest to another: 30 levels were 24% of the gap off on average, and mostly too high. The tests of the method as it's run here weren't blind: the calculation, and our rules for which values count, were refined after results on those cases had been seen, though nothing was fitted to them."}, "values": {"host_band_gap_eV": 0.47, "stable_charges": [1, 0, -1], "transition_levels": [{"charges": "+1/0", "above_valence_band_eV": 0.0, "below_conduction_band_eV": 0.47}, {"charges": "0/-1", "rests_on": "a hydrogen-like model with r²SCAN's band mass", "above_valence_band_eV": 0.0, "below_conduction_band_eV": 0.47, "kind": "shallow acceptor"}]}}, "DD-RSH-CAM": {"method": {"name": "DD-RSH-CAM supercell at one k-point, with the atoms relaxed from where r²SCAN+rVV10 left them after a search in PBEsol, and also from where the other hybrid did, and corrected for its size, with r²SCAN+rVV10's changes of energy in a larger supercell of 95 atoms at four k-points", "program": "Our DFT code, after the semilocal runs in VASP 6.6.1, with our own scripts for the search, the relaxations and the size correction", "known_error": "As it's run here, against 9 measured levels of interstitials (all in Si or Ge), this method was 0.23 eV off on average, or 20% of the gap (54% at worst), and mostly too high, where guessing mid-gap is 26% off. Any that it didn't find in the gap (2) count as at its edge. That missed our pass mark, since it lacked over a fifth of the levels. It gave no value for 1 more. For impurities of all sorts it missed our pass mark in Ge, since it lacked over a fifth of the levels and it often mistook the change from one guest to another: 30 levels were 23% of the gap off on average, and mostly too high. The tests of the method as it's run here weren't blind: the calculation, and our rules for which values count, were refined after results on those cases had been seen, though nothing was fitted to them."}, "values": {"host_band_gap_eV": 0.28, "stable_charges": [0, -1], "transition_levels": [{"charges": "0/-1", "rests_on": "a hydrogen-like model with r²SCAN's band mass", "above_valence_band_eV": 0.0, "below_conduction_band_eV": 0.28, "kind": "shallow acceptor"}]}}}, "agreement": "The functionals r²SCAN+rVV10, HSE06 and DD-RSH-CAM agree that this defect can turn negative (an acceptor level), but not on whether it can also turn positive (a donor level): in r²SCAN+rVV10 and DD-RSH-CAM it is stable at a charge of 0 and −1; in HSE06 at +1, 0 and −1. A level counts here however deep it is, and needn't dope the crystal. The one level that can be compared is (0/−1): r²SCAN+rVV10, HSE06 and DD-RSH-CAM make it shallow by the same hydrogen-like model, and differ by under 1% of the gap. These results aren't independent: the hybrids start from r²SCAN+rVV10's structures and spins, or from each other's, and try no other charge, and r²SCAN+rVV10 takes HSE06's band edges.", "formation_energy_from_the_elements_in_mid_gap": {"about": "The guest comes from its element at 0 K, and any atom that it replaces returns to its own, so no compound limits their chemical potentials. The Fermi level is in the middle of HSE06's gap, and each method has its own lowest charge there. The elements have r²SCAN's structures and magnetic orders in each method, but for weak moments and moves worth under 0.05 eV, and any change that r²SCAN found in a larger supercell is added in each. Unless it's noted otherwise, the r²SCAN and rev-vdW-DF2 values are VASP's, shifted by our DFT code's difference from it on single points in r²SCAN. The HSE06 value comes from the same code and supercells as its levels, with no dispersion forces. The rev-vdW-DF2 value comes from single points in VASP on r²SCAN's structures and spins, at each charge within 0.5 eV of the lowest in r²SCAN. HSE06's and rev-vdW-DF2's formation energies haven't been checked against measurements.", "r²SCAN+rVV10": {"program": "VASP, shifted towards our DFT code", "charge": -1, "energy_eV": 1.75}, "HSE06": {"program": "our DFT code", "charge": -1, "energy_eV": 1.69, "by_charge_with_fermi_level_at_valence_band_top_eV": {"−1": 1.93}}, "rev-vdW-DF2": {"program": "VASP, shifted towards our DFT code", "charge": -1, "energy_eV": 1.66}, "agreement": {"on_the_sign": "they agree", "spread_eV": 0.09, "spread_as_percent_of_the_mean_size": 5}}, "explaining_quantities": {"about": "These are for the first supercell, and the charges that came out stable, except those whose energy is only an estimate. Each functional relaxes from the last one's structure, and stops once it's predicted to gain under 8 meV more (16 in r²SCAN, after its first step), so distances may be a few hundredths of an Å off its own minimum, or still the last one's. One k-point can split bonds that should be equal, by as much as 6% for a soft centre in a narrow gap, and so a splitting of that size doesn't show a real distortion. A guest's move off its site may be false too. Orbitals are Kohn–Sham ones at the supercell's one k-point, which misses the band edges, and count from that functional's own valence-band top with no correction for the cell's charge, so they aren't transition levels. The nearest atoms needn't all be bonded.", "host_band_edges_on_r²SCAN+rVV10's_structure_with_the_mean_potentials_aligned": {"r²SCAN+rVV10": {"valence_band_top_eV": 0.0, "conduction_band_bottom_eV": 0.26}, "HSE06": {"valence_band_top_eV": -0.16, "conduction_band_bottom_eV": 0.27}}, "host_static_permittivity_in_r²SCAN_principal_values": [32.1, 232.4, 232.4], "r²SCAN+rVV10": {"moments_and_shares": "within VASP's atomic spheres", "by_charge": {"-1": {"nearest_atoms_Å": {"Te": [2.41, 3.32], "Sb": [2.6, 2.62]}, "largest_move_of_a_host_atom_Å": 1.1, "the_cell's_moment_μB": 0, "highest_filled_orbital": {"eV": -0.23, "percent_on_the_guest": 5}, "lowest_empty_orbital": {"eV": 0.37, "percent_on_the_guest": 1}}}}, "HSE06": {"moments_and_shares": "Hirshfeld's and Voronoi's, in our DFT code", "by_charge": {"+1": {"nearest_atoms_Å": {"Te": [2.42, 2.59, 3.08], "Sb": [2.61]}, "largest_move_of_a_host_atom_Å": 0.86, "the_cell's_moment_μB": 0, "highest_filled_orbital": {"eV": -0.23, "percent_on_the_guest": 7}, "lowest_empty_orbital": {"eV": 0.54, "percent_on_the_guest": 8}}, "-1": {"nearest_atoms_Å": {"Te": [2.41, 3.35], "Sb": [2.58, 2.59]}, "largest_move_of_a_host_atom_Å": 1.14, "the_cell's_moment_μB": 0, "highest_filled_orbital": {"eV": -0.21, "percent_on_the_guest": 5}, "lowest_empty_orbital": {"eV": 0.65, "percent_on_the_guest": 1}}}}, "DD-RSH-CAM": {"moments_and_shares": "Hirshfeld's and Voronoi's, in our DFT code", "by_charge": {"-1": {"nearest_atoms_Å": {"Te": [2.42, 3.33], "Sb": [2.6, 2.62]}, "largest_move_of_a_host_atom_Å": 1.12, "the_cell's_moment_μB": 0, "highest_filled_orbital": {"eV": -0.23, "percent_on_the_guest": 5}, "lowest_empty_orbital": {"eV": 0.47, "percent_on_the_guest": 1}}}}}, "structure": {"host": {"relaxed_in": "r²SCAN+rVV10", "relaxed_by": "our DFT code", "cell": {"a": 4.286, "c": 30.922}, "sites": [["Sb", "6c", 0, 0, 0.3973], ["Te", "3a", 0, 0, 0], ["Te", "6c", 0, 0, 0.2145]], "starting_structure": "a measured one from the Crystallography Open Database"}, "defect_in_r²SCAN+rVV10": {"supercell_vectors_Å": [[10.716, -3.712, 0.0], [-4.286, 2.475, -10.307], [0.0, 14.849, 0.0]], "the_16_nearest_atoms_from_the_guest_by_charge_Å": {"-1": [["Te", 1.96, 1.13, 0.83], ["Sb", -1.07, 1.78, -1.56], ["Sb", 1.0, -1.88, -1.54], ["Te", -3.23, 0.77, 0.14], ["Te", -1.02, -3.17, 0.15], ["Te", -0.94, -0.5, 3.2], ["Te", -0.99, -0.61, -3.57], ["Sb", -3.17, -1.79, -1.55], ["Sb", 3.48, 1.98, -1.49], ["Te", 3.25, -2.96, 0.18], ["Te", -0.9, 4.33, 0.18], ["Te", 3.44, -0.64, 3.22], ["Te", 1.21, 3.11, -3.46], ["Te", 3.3, -0.53, -3.45], ["Te", 1.21, 3.31, 3.28], ["Sb", 1.18, -1.77, 4.85]]}}}, "notes": {"on all the methods": ["Charges from +1 to −3 were calculated, in a supercell of 50 atoms whose images lie 11.3 Å apart. There, at one mean-value k-point, away from Γ, VASP relaxed 87 defect structures with PBEsol, and then, with r²SCAN+rVV10, the best at each charge that the defect held. A relaxation stops, often at its first step in the second functional, once it is predicted to gain under 4 meV more in the first or 8 meV in the second (16 after its first step), and that gain is counted. One that runs out of steps may have up to 50 meV left. The size correction (after Kumagai and Oba) uses a static permittivity of 32 to over 200 by axis. Across a direct gap of only 0.29 eV that permittivity may be too large, and so the correction too small. It may also be unconverged. Of the structures in PBEsol, 48 began from random places, at charges of +1, 0, −1 and −3, and 23 of these came to no usable end. Where PBEsol left other forms near the best there, the lowest few were relaxed in r²SCAN+rVV10 too. Last, five in PBEsol began from the best structure of a nearby charge. That stage, with its finds carried to nearby charges, lowered the first supercell's own state by 0.19 eV at +1 and 0.08 eV at 0.", "Only its likeliest places and some random ones were calculated, so a lower one may have been missed.", "A guest that takes a host atom's site, and leaves that atom between the others, can count as this defect too, but the search often misses such forms. The values aren't compared with those of the two as separate defects, which may cost less.", "Only the nearest neighbours are listed, so longer bonds may be left out.", "Every value leaves out spin–orbit coupling, which in r²SCAN+rVV10 narrows the host's gap by 0.16 eV (59%).", "The host was relaxed with its symmetry kept. On a coarser k-mesh that both codes took, VASP's gap with the supercell's PAW files differs from our DFT code's in HSE06 by −0.080 eV (−18.4%), and in DD-RSH-CAM by −0.078 eV (−27.9%). The conduction-band bottom is set by our DFT code's gap, so depths below it from VASP's cells would change by as much against VASP's own.", "DD-RSH-CAM's share of exact exchange comes from the electronic permittivity in r²SCAN, and wasn't made self-consistent. Fitted to the screening in the random-phase approximation on r²SCAN's bands, its inverse range is 1.18 Å⁻¹.", "Spin–orbit coupling closes the host's gap in r²SCAN, or nearly does, and may invert its bands, so that gap's change may understate how far the edges move.", "The search can still miss a lower structure. In 91 settled defects of a random sample, twelve further random starting structures at each charge that they held lowered the least energy at some Fermi level by over 0.1 eV in 11, in r²SCAN's first supercell. The median of those falls was 0.4 eV (17% of the gap), and the largest 1.9 eV. Counting unstable charges too, 27 of 424 states fell by over 0.1 eV. This record's values include no such further random structures.", "At a charge of +1 and 0, the stage with random starts replaced the search's earlier state, for a gain of under 0.5 eV. That earlier state didn't go on to any larger supercell or hybrid, where it could be the lower. ", "To scale any error here, 0.1 eV is 23% of this crystal's gap in HSE06. The tests and other runs of ours that the methods' notes cite mostly used earlier builds of the programs."], "on r²SCAN+rVV10": ["Aligned by the mean electrostatic potential, HSE06's valence-band top lies 0.16 eV below r²SCAN+rVV10's, and its conduction-band bottom 0.02 eV above r²SCAN+rVV10's, whose gap is 0.26 eV with the supercell's settings. Unless it is said below, a deep level stays put while those edges move, so its depth changes by that edge's shift.", "With r²SCAN+rVV10, VASP also relaxed the states that are stable or nearly so in a larger supercell, of 95 atoms whose images lie 14.9 Å apart, and corrected them likewise. That changed their energies by +0.15 eV at +1, +0.07 eV at 0 and +0.06 eV at −1. In that cell they and the perfect crystal were last relaxed with four k-points in place of one, which by itself changed their energies by up to 0.22 eV. The results include those changes, while the structures are the first cell's. Any other charge takes the change of the nearest one that was repeated. Counting from the valence-band top, the first cell alone gave (+1/−1) at 0.03 eV.", "The level (0/−1) is shallow: no deeper state of its hole was found by a search that began in PBEsol, and a hydrogen-like model with a calculated band mass of 0.13 free-electron masses binds it by under 0.01 eV. No positive state was found to be stable in the gap (though the crossing (+1/−1) lies only 0.01 eV inside the valence band).", "At a charge of −1, it has 1 Te at 2.41 Å and 2 Sb at 2.61 Å, and one Te atom has moved 1.1 Å away from it.", "At a charge of +1 it or the atoms near it can rearrange, but the best such structure that was found misses being stable by 0.03 eV where it comes nearest: it has 3 Te at 2.41 to 2.85 Å and 1 Sb at 2.66 Å, and one Te atom has moved 0.9 Å away from it.", "The chemical potentials rest on energies at 0 K in r²SCAN+rVV10, by our DFT code, of the elements, the host and any competing phases, each relaxed within its symmetry and searched for lower magnetic states in small cells. Those phases were picked from lists of known and predicted crystals by earlier calculations and learned potentials' estimates, so one may have been missed. Unmeasured cells that seem to be only the host with a little of the guest weren't counted."], "on HSE06": ["Our DFT code then relaxed the perfect cell and six of the defect's structures in HSE06, on the same lattice but without dispersion forces. The perfect cell's atoms moved by up to 0.03 Å, which gained 0.04 eV, and the defect's structures were given the same moves beforehand. The valence-band top and the gap of 0.47 eV are HSE06's by our DFT code for the crystal's own cell, whose atoms were relaxed likewise, but on a k-mesh and with its symmetry kept. That widened the gap by 0.04 eV.", "At each structure's end our DFT code searched for a lower electronic state, with the net spin free. The atoms were held in that search, so it can miss a state that is lower only once they have moved. At a charge of +1 the state that counts is that search's, with no net spin, and lies 0.40 eV below the state with two unpaired electrons from which the search began, which is part of its gain on relaxing.", "With r²SCAN+rVV10, VASP also relaxed the states that are stable or nearly so in a larger supercell, of 95 atoms whose images lie 14.9 Å apart, and corrected them likewise. That changed their energies by +0.15 eV at +1, +0.07 eV at 0 and +0.06 eV at −1. In that cell they and the perfect crystal were last relaxed with four k-points in place of one, which by itself changed their energies by up to 0.22 eV. HSE06 wasn't run in that cell, and its energies at those charges are given the same changes. Any other charge takes the change of the nearest one that was repeated.", "As the Fermi level rises through the gap, the defect's charge goes from +1 to 0, then −1. (+1/0) lies 0.00 eV above the valence-band top and 0.47 eV below the conduction-band bottom. (0/−1) is shallow: no deeper state of its hole was found, and a hydrogen-like model with a calculated band mass of 0.13 free-electron masses binds it by under 0.01 eV.", "Counting from the valence-band top, the study from r²SCAN+rVV10's energies, in HSE06's gap of 0.43 eV on r²SCAN's structure, has (0/−1) shallow, under 0.01 eV from the valence-band top by a hydrogen-like model.", "At a charge of −1, it has 1 Te at 2.41 Å and 2 Sb at 2.58 Å, and one Te atom has moved 1.1 Å away from it. At a charge of +1, it has 2 Te at 2.42 to 2.59 Å and 1 Sb at 2.61 Å, and one Te atom has moved 0.9 Å away from it.", "At a charge of −3 it can rearrange, but the best such structure that was found misses being stable by 0.31 eV where it comes nearest: it has 3 Sb at 2.55 Å and 2 Te at 3.05 to 3.08 Å.", "The defect's own relaxation in HSE06 gained 0.42 eV at +1, 0.02 eV at 0, 0.04 eV at −1 and 0.03 eV at −3.", "These further numbers aren't settled. Another state at a charge of 0 isn't counted, since a carrier has a wide orbital, which in so small a cell gains too much by exchange with itself. If it is counted, then by HSE06's own states, at +1, 0, −1 and −3, (0/−1) lies 0.08 eV inside the valence band. The energy of so spread a hole depends on the cell. At its one k-point, the perfect crystal's highest filled level lies 0.29 eV below the valence-band top, and the hole gains up to 0.08 eV by exchange with itself.", "A shallow level's depth isn't the hybrid's own, since the model takes the mass and permittivity that the study in r²SCAN used. The level (+1/0) lies so near the valence-band top that the charge +1 may not be stable."], "on DD-RSH-CAM": ["Our DFT code then relaxed the perfect cell and seven of the defect's structures in DD-RSH-CAM, on the same lattice but without dispersion forces. The perfect cell's atoms moved by up to 0.01 Å, which gained 0.00 eV, and the defect's structures were given the same moves beforehand. The valence-band top and the gap of 0.28 eV are DD-RSH-CAM's by our DFT code for the crystal's own cell, whose atoms were relaxed likewise, but on a k-mesh and with its symmetry kept. That hardly changed the gap. DD-RSH-CAM's share of exact exchange falls from 100% at short range to 3% at long range, which is the inverse of the crystal's electronic permittivity, and is half way between at 0.4 Å.", "At each structure's end our DFT code searched for a lower electronic state, with the net spin free. The atoms were held in that search, so it can miss a state that is lower only once they have moved. For the states that count it found none more than 0.03 eV lower.", "At a charge of +1 the defect was also relaxed from the structure and spin that it has in HSE06, which gave no clearly lower state that it holds tightly.", "With r²SCAN+rVV10, VASP also relaxed the states that are stable or nearly so in a larger supercell, of 95 atoms whose images lie 14.9 Å apart, and corrected them likewise. That changed their energies by +0.15 eV at +1, +0.07 eV at 0 and +0.06 eV at −1. In that cell they and the perfect crystal were last relaxed with four k-points in place of one, which by itself changed their energies by up to 0.22 eV. DD-RSH-CAM wasn't run in that cell, and its energies at those charges are given the same changes. Any other charge takes the change of the nearest one that was repeated.", "As the Fermi level rises through the gap, the defect's charge goes from 0 to −1. (0/−1) is shallow: no deeper state of its hole was found, and a hydrogen-like model with a calculated band mass of 0.13 free-electron masses binds it by under 0.01 eV. No positive state was found to be stable in the gap (though the crossing (+1/−1) lies only 0.11 eV inside the valence band).", "Counting from the valence-band top, the study from r²SCAN+rVV10's energies, in HSE06's gap of 0.4 eV, has (0/−1) shallow, under 0.01 eV from the valence-band top by a hydrogen-like model.", "At a charge of −1, it has 1 Te at 2.42 Å and 2 Sb at 2.61 Å, and one Te atom has moved 1.1 Å away from it, and two Te have formed a bond of 3.30 Å.", "At a charge of +1 it can rearrange, but the best such structure that was found misses being stable by 0.21 eV where it comes nearest: it has 3 Te at 2.42 to 2.85 Å and 1 Sb at 2.66 Å, and one Te atom has moved 1.0 Å away from it.", "The defect's own relaxation in DD-RSH-CAM gained 0.01 eV at +1, 0.01 eV at 0, 0.01 eV at −1 and 0.01 eV at −3.", "These further numbers aren't settled. Another state at a charge of 0 isn't counted, since a carrier has a wide orbital, which in so small a cell gains too much by exchange with itself. If it is counted, then by DD-RSH-CAM's own states, at +1, 0, −1 and −3, (0/−1) lies 0.14 eV inside the valence band. The energy of so spread a hole depends on the cell. At its one k-point, the perfect crystal's highest filled level lies 0.30 eV below the valence-band top, and the hole gains up to 0.05 eV by exchange with itself.", "A shallow level's depth isn't the hybrid's own, since the model takes the mass and permittivity that the study in r²SCAN used."]}, "run_times": ["HSE06 single point, with a search for lower states, in our DFT code (50 atoms): 193 s on 8 vCPUs (AMD EPYC).", "HSE06 relaxation, with a search for lower states, in our DFT code, 8 runs (50 to 51 atoms): 161 to 1,684 s each on 8 vCPUs (AMD EPYC, Intel Xeon).", "HSE06 band edges of the host in our DFT code (5 atoms): 8 s on 16 vCPUs (AMD EPYC).", "HSE06 relaxation of the host's own cell in our DFT code (5 atoms): 22 s on 8 vCPUs (Intel Xeon).", "HSE06 band edges of the host in our DFT code (5 atoms): 18 s on 8 vCPUs (Intel Xeon).", "DD-RSH-CAM single point, with a search for lower states, in our DFT code (50 atoms): 222 s on 8 vCPUs (AMD EPYC).", "DD-RSH-CAM relaxation, with a search for lower states, in our DFT code, 8 runs (50 to 51 atoms): 157 to 1,227 s each on 8 vCPUs (AMD EPYC, Intel Xeon).", "DD-RSH-CAM band edges of the host in our DFT code (5 atoms): 7 s on 16 vCPUs (AMD EPYC).", "DD-RSH-CAM relaxation of the host's own cell in our DFT code (5 atoms): 43 s on 8 vCPUs (Intel Xeon).", "DD-RSH-CAM band edges of the host in our DFT code (5 atoms): 16 s on 8 vCPUs (AMD EPYC).", "HSE06 single point of a reference in our DFT code (4 atoms): 9 s on 8 vCPUs (AMD EPYC).", "r²SCAN+rVV10 single point, with a search for lower states, in our DFT code, 2 runs (50 to 51 atoms): 55 to 119 s each on 8 vCPUs (Intel Xeon).", "r²SCAN+rVV10 single point of a reference in our DFT code (4 atoms): 4 s on 8 vCPUs (Intel Xeon)."]}